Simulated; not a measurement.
{"formula": "TmNi2B2C", "space_group": "I4/mmm", "property": "relaxed structure and ground state", "method": {"name": "r²SCAN0", "program": "our DFT code", "in_general": "The crystal is relaxed with density functional theory in our DFT code, a plane-wave PAW code, using r²SCAN0, a hybrid of r²SCAN with a quarter of exact exchange, with spin. DFT starts from a learned potential's guess (PET-MAD or PET-OMat) where that lies near the starting structure, and from the starting structure too where the guess goes far. A few collinear magnetic orders are tried wherever a moment survives, and the relaxation keeps the starting symmetry unless such an order lowers it. All this is at 0 K, for perfectly ordered crystals, without zero-point energy, spin–orbit coupling, a Hubbard U or long-range dispersion forces. Here r²SCAN relaxes each crystal first and searches its magnetic orders. r²SCAN0 then relaxes it again on a coarser k-mesh, and its energy is corrected to the usual mesh by the change that r²SCAN shows between the two. In HSE06, where we tested it, that leaves an error of about 2 meV per atom in an insulator, and up to 20 in a metal. Where both functionals give a crystal no moments and a gap of over 0.15 eV, and r²SCAN shows that the coarser mesh displaces its structure, that is corrected in the same way.", "caveats": ["Elemental Ni's magnetic order and energy are in doubt, since its d orbitals have several states. In our tests in HSE06, a ferromagnet of lower symmetry lay 0.05 eV per atom below the cubic one that was compared.", "Holding 4f in the core can leave false steps in formation energy against La and Lu, which keep it in the valence. We haven't measured them in r²SCAN0. A frozen 4f shell overstates the lanthanides' contraction. In our r²SCAN tests against measured cells, insulators' volumes were typically 2% too large with Pr or Nd and 1 to 2% too small with Dy to Tm, against 0.5% too large with Y, La or Lu.", "Our PAW files hold the 4f electrons of Tm in the core, as those of a trivalent ion, so its 4f moments and levels are left out unless a method treats that shell by name."]}, "notes": ["Tm is calculated as trivalent, with its 4f electrons held in the core, so their moment and levels are left out. Its PAW file is pslibrary's, regenerated by Quantum ESPRESSO 7.5's atomic code with an added f projector that was set by agreement with VASP.", "Holding 4f in the core can leave false steps in formation energy against La and Lu, which keep it in the valence. We haven't measured them in r²SCAN0. A frozen 4f shell overstates the lanthanides' contraction. In our r²SCAN tests against measured cells, insulators' volumes were typically 2% too large with Pr or Nd and 1 to 2% too small with Dy to Tm, against 0.5% too large with Y, La or Lu.", "r²SCAN0 began from r²SCAN's result, and ran on a coarser k-mesh. Its energy is corrected to the usual mesh by the change that r²SCAN shows between the two, which in a metal leaves it uncertain by 5 to 20 meV per atom.", "Elemental Ni's magnetic order and energy are in doubt, since its d orbitals have several states. In our tests in HSE06, a ferromagnet of lower symmetry lay 0.05 eV per atom below the cubic one that was compared."], "values": {"volume_Å3_per_atom": 10.28, "density_g_per_cm3": 8.61, "formation_energy_eV_per_atom": -0.481, "band_gap_eV": 0.0, "magnetic_order_without_4f_moments": "ferromagnetic", "net_spin_moment_without_4f_moments_μB_per_formula_unit": 0.16, "largest_atomic_spin_moment_without_4f_moments_μB": 0.08}, "structure": {"cell": {"a": 3.48, "c": 10.189}, "sites": [["Tm", "2a", 0, 0, 0], ["Ni", "4d", 0, 0.5, 0.25], ["B", "4e", 0, 0, 0.3542], ["C", "2b", 0, 0, 0.5]], "relaxed_in": "r²SCAN0", "starting_structure": "a calculated one from the Materials Project", "before_relaxation": {"space_group": "I4/mmm", "cell": {"a": 3.493, "c": 10.482}, "sites": [["Tm", "2a", 0, 0, 0], ["Ni", "4d", 0, 0.5, 0.25], ["B", "4e", 0, 0, 0.358], ["C", "2b", 0, 0, 0.5]]}}, "notes_on_the_results": {"notes": ["Relaxed TmNi₂B₂C: space group I4/mmm, 6 atoms in the primitive cell, 10.28 Å³ per atom, 8.61 g/cm³", "Neighbours: Tm has 4 C at 2.46 Å, 8 B at 2.87 Å, 8 Ni at 3.08 Å and 4 Tm at 3.48 Å [2 more B at 3.61 Å]. Ni has 4 B at 2.04 Å, 4 Ni at 2.46 Å and 4 Tm at 3.08 Å [NiB₄ tetrahedron, angles 106 to 117°]. B has 1 C at 1.49 Å and 4 Ni at 2.04 Å. C has 2 B at 1.49 Å (180° apart) and 4 Tm at 2.46 Å.", "Formation energy: −0.481 eV per atom, from hcp Tm (space group P6_3/mmc, with weak ferromagnetic 5d moments in r²SCAN0), fcc Ni (space group Fm-3m, antiferromagnetic in the lowest state that our search found in r²SCAN0, unlike the real metal), α-rhombohedral B (space group R-3m) and graphite (space group P6_3/mmc).", "Magnetism: ferromagnetic, with a net moment of 0.16 μB per formula unit (μ₀M = 0.030 T). The moments within atomic spheres, whose radii are about 0.4 of each atom's shortest bond and so grow with it, are Ni 0.08 μB. Tm's 4f moment is left out, since its 4f electrons are held in the core. r²SCAN gives smaller moments or none. These came from a start with parallel high spins in r²SCAN0, which ended 5 meV per atom below its run from r²SCAN's state, before any atom moved. Opposed spins of that size weren't tried, so they may lie lower.", "r²SCAN had relaxed the crystal to 10.49 Å³ per atom.", "Band gap (r²SCAN0): none, so it is a metal."]}, "run_times": {"this_calculation": ["Our DFT code, r²SCAN single point, 17 runs: from 5 s (6 atoms, 243 k-points) to 25 s (6 atoms, 1,600 k-points, spin-polarised) on 4 vCPUs, summing to 3.3 min.", "Our DFT code, r²SCAN relaxation (6 atoms, 576 k-points, 6 steps): 11 s on 4 vCPUs (AMD EPYC).", "Our DFT code, r²SCAN0 single point, 3 runs (6 atoms, 243 k-points): from 29 s to 2.5 min (spin-polarised) on 16 vCPUs, summing to 5.2 min.", "Our DFT code, r²SCAN0 relaxation, 3 runs (6 atoms, 243 k-points): from 3.4 min (8 steps) to 12 min (spin-polarised, 7 steps) on 16 vCPUs, summing to 20 min.", "Together these used 7.0 vCPU-hours."]}}